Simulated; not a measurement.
{"formula": "Ag(O2)F", "space_group": "C222_1", "property": "refractive index and optical absorption", "method": {"name": "r²SCAN by independent particles, moved to HSE06's gap, without excitons, local fields, phonons or spin–orbit coupling", "program": "dft", "known_error": "We have no test on magnets, and in our tests on 54 other crystals with direct gaps over 1.2 eV, it missed the refractive index measured below the gap by 3% on average."}, "notes": ["In a magnet one shift for all transitions is crude, and those within an ion's own shell, which colour many such crystals, are missing. Local fields, which are strong in a molecule or a molecular ion, would lower the index most along its bonds, and can halve the birefringence.", "The onsets share the error of HSE06's gap. We have no test on such magnets, and in our tests on 44 magnetic insulators of 3d metals HSE06 missed the measured gap by 0.7 eV on average.", "Coordinates of k are in the reciprocal axes of the conventional cell.", "The remaining notes are on the crystal's structure and ground state.", "Where the moments lie on non-metals, the gap in r²SCAN can be far narrower than a hybrid functional's.", "r²SCAN can choose the wrong magnetic order, or give one to a crystal that really has none."], "caution": "The crystal's structure or ground state is in some doubt; see the notes after the results.", "values": {"refractive_index_at_long_wavelengths": 2.1, "electronic_permittivity": 4.4, "refractive_index_at_589_nm": 2.51, "refractive_index_at_589_nm_by_polarisation": {"along a": 2.15, "along b": 3.0, "along c": 2.29}, "birefringence_at_long_wavelengths": 0.58, "birefringence_at_589_nm": 0.853, "abbe_number": null, "onset_of_direct_absorption_at_1_per_μm_eV": 2.43, "onset_above_band_gap_eV": 0.12, "onset_of_direct_absorption_at_10_per_μm_eV": 2.49, "direct_absorption_at_589_nm_per_μm": 0, "efficiency_of_an_ideal_solar_cell_0.5_μm_thick_by_direct_absorption_percent": 13.0}, "structure": {"cell": {"a": 4.325, "b": 12.856, "c": 4.155}, "sites": [["Ag", "4b", 0, 0.1715, 0.25], ["O", "8c", 0.242, 0.0458, 0.546], ["F", "4b", 0, 0.7463, 0.25]], "relaxed_in": "r²SCAN", "starting_structure": "a calculated one from the Open Quantum Materials Database"}, "ground_state": {"method": "r²SCAN", "program": "dft", "energy_above_hull_meV_per_atom": 69, "magnetic_order": "antiferromagnetic"}, "notes_on_the_results": {"notes": ["Every transition is moved up by 1.13 eV, which makes the least direct gap 2.43 eV, as in HSE06. The band gap in HSE06 is 2.32 eV, and without phonons nothing is absorbed between the two.", "The transition across r²SCAN's least direct gap, at a point near k = (0.26, 0.38, 0.29), is weak: its Kane energy 2|p|²/m is 0.02 eV, as a mean over polarisations (0.04 along a, 0.01 along b and 0.02 along c). No transition at that point up to 3.0 eV higher has a mean Kane energy of 1 eV. But absorption is strong just above that gap, so the transition across the least direct gap doesn't describe the edge.", "Up to 9 eV, the mean ε₂, smoothed, has 5 peaks, of which the lowest in energy and the most prominent are 7.4 at 2.9 eV, 6.1 at 3.7 eV, 0.67 at 5.5 eV and 4.1 at 8.6 eV.", "The mean index rises by 0.7758 from 656 to 486 nm, for an Abbe number of 2.0, which doesn't count, since the crystal absorbs at or near those wavelengths.", "Sunlight (AM1.5G) offers 8.7 mA/cm² above the band gap of 2.32 eV, of which a film 500 nm thick on a mirror, with no reflection at its front, absorbs 7.0 by direct transitions. With only the radiative loss of a perfect absorber with that gap, a film's efficiency would be 13.0%.", "The remaining notes are on the crystal's structure and ground state.", "The crystal's relaxation began in space group P2_1 with 8 atoms in the primitive cell, and ended within 0.03 Å of the higher symmetry of space group C222_1.", "Only estimates put some other structures of this formula higher, so one may still be lower. They rest partly on a stored DFT result in the DFT code's r²SCAN+D3, shifted by a fit to the scale of the DFT code's r²SCAN, and partly on a structure that a learned potential relaxed, and DFT didn't."]}, "run_times": {"this_property": ["HSE06 single point with band energies (8 atoms, 75 k-points, bands at 17 k-points, spin-polarised): 38 s on 16 vCPUs (AMD EPYC).", "r²SCAN single point with independent-particle optics, 2 runs (8 atoms, 324 k-points, spin-polarised): 60 s (1 k-point for the optics, 12 empty bands) and 2.9 min (26 empty bands) on 16 vCPUs (AMD EPYC).", "Together these used 72 vCPU-minutes."]}}